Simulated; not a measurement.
{"formula": "Ca3(PO4)2", "space_group": "R-3m", "property": "point defect", "of": {"defect": "Y on Ca's site", "site": ["Ca", "3a", 0, 0, 0]}, "method": {"name": "HSE06 supercell at one k-point, with the atoms held where r²SCAN left them after a search in PBEsol, and corrected for its size", "program": "VASP 6.6.1, with our DFT code for the band gap and the permittivities, and pydefect 0.10.1 for the correction"}, "notes": ["This Y has its usual valence at a charge of +1, so at −1 and −3 the last electrons may be trapped on the host's atoms beside it. Only the nearest neighbours are listed, so longer bonds may be left out.", "The remaining notes are on the crystal's structure and ground state.", "The measured crystal that matches it was made under high pressure, and may be only metastable at normal pressure.", "A real form can lie above another if it is made at high pressure or temperature. DFT can also misrank two forms, as r²SCAN puts rutile above anatase, and hcp Co above bcc.", "The gap in r²SCAN is typically 20 to 30% too narrow, by our tests."], "caution": "Some of these results are doubtful; see the notes after them.", "values": {"host_band_gap_eV": 7.48, "stable_charges": null, "transition_levels": [{"charges": "+1/-1", "above_valence_band_eV": null, "below_conduction_band_eV": null}, {"charges": "-1/-3", "above_valence_band_eV": null, "below_conduction_band_eV": null}]}, "structure": {"cell": {"a": 5.245, "c": 18.638}, "sites": [["Ca", "3a", 0, 0, 0], ["Ca", "6c", 0, 0, 0.2032], ["P", "6c", 0, 0, 0.4051], ["O", "6c", 0, 0, 0.3233], ["O", "18h", 0.1602, 0.8398, 0.567]], "relaxed_in": "r²SCAN", "starting_structure": "a measured one from the Crystallography Open Database"}, "ground_state": {"method": "r²SCAN", "program": "our DFT code", "energy_above_hull_meV_per_atom": 15, "magnetic_order": "none"}, "notes_on_the_results": {"notes": ["Charges from +1 to −3 were calculated, in a supercell of 78 atoms whose images lie 10.1 Å apart. There, at one mean-value k-point, away from Γ, VASP relaxed 23 defect structures with PBEsol, and then, with r²SCAN, the best at each charge that the defect held. A relaxation stops, often at its first step in the second functional, once it is predicted to gain under 4 meV more in the first or 8 meV in the second, and that gain is counted. One that runs out of steps may have up to 50 meV left. The size correction (after Kumagai and Oba) uses a static permittivity of 9 to 35 by axis. Of two sites it is on the one that is lowest at a charge of +1, by 0.15 eV in PBEsol. Its other charges were started only there, and on another site its levels may differ.", "VASP then ran HSE06 on five of the defect's structures and on the perfect cell, with the atoms held. Those are the states that were stable in r²SCAN or might become so, and the hybrid hasn't tested any other charge. The valence-band top is the perfect cell's highest level, moved by r²SCAN's step from its k-point to the true top, and the gap of 7.5 eV is HSE06's by our DFT code.", "As the Fermi level rises through the gap, the defect's charge seems to go from +1 to −1, then −3. (+1/−1) isn't settled: at a charge of 0, the study in r²SCAN, with self-interaction taken out, traps its electron, and the hybrid binds it less than that study does, and by under 0.6 eV if at all, on a structure from that study. Whatever that state's energy, the charges +1 and −1 cross 6.34 eV above the valence-band top and 1.15 eV below the conduction-band bottom, so the donor level is at least that deep. The charge of −1 may not be stable at all, since the state at a charge of 0 may lie lower. (−1/−3) isn't settled, and came out 6.41 eV above the valence-band top and 1.07 eV below the conduction-band bottom. It takes more than one electron at once, but there the charge −2 lies 0.07 eV higher, so near that a negative U isn't shown.", "Counting from the valence-band top, the study from r²SCAN's energies, in the same gap, has (+1/0) at 6.14 eV; (0/−3) at 6.38 eV. That study's energy at a charge of 0 isn't plain r²SCAN's, whose self-interaction tends to spread a carrier. The trapped electron's energy is taken from its orbital, as calculated in the same structure without that carrier. Not all of that study's levels are settled.", "At a charge of +1, it has 9 O at 2.34 to 2.67 Å, where Ca had 6 O at 2.43 Å, and lies 0.3 Å off the site. At a charge of −1, it has 6 O at 2.11 to 2.47 Å, where Ca had 6 O at 2.43 Å (of which 1 O is now 2.68 Å away), and lies 0.5 Å off the site, and one O atom has moved 1.0 Å away from the defect's site. At a charge of −3, it has 6 O at 2.31 to 2.55 Å and 1 P at 2.57 Å, where Ca had 6 O at 2.43 Å, and one O atom has moved 0.8 Å away from the defect's site.", "With self-interaction taken out, the study in r²SCAN traps an electron 1.34 eV from the conduction-band bottom, at a charge of 0. Methods can differ by half an eV or more on such a carrier, even on one structure.", "These further numbers aren't settled. A state at a charge of 0 isn't counted, since a carrier is bound less than in r²SCAN with its self-interaction taken out. If it is counted, then by HSE06's own states, at +1, 0, −1, −2 and −3, the metastable (+1/0) lies 0.58 eV below the conduction-band bottom.", "HSE06 often makes so wide a gap too narrow, by a few tenths of an eV or, in the widest, by over 2 eV, so levels may lie further from one edge or both than is given, and one just inside the true gap may be missed.", "The remaining notes are on the crystal's structure and ground state.", "The crystal lies 15 meV per atom above another structure of this formula, one from the Materials Project in space group R3."], "on_the_method": {"known_error": "Twenty donors' levels were 0.13 eV from measured ones on average, but the eight deeper than 0.1 eV were 0.3 off and the worst 1.2."}}, "run_times": {"this_property": ["Our DFT code, r²SCAN single point (13 atoms, 108 k-points): 6 s on 4 vCPUs (Intel Xeon).", "Our DFT code, HSE06 single point with band energies (13 atoms, 36 k-points, bands at 1 k-point): 14 s on 16 vCPUs (AMD EPYC).", "Our DFT code, r²SCAN single point with band energies (13 atoms, 196 k-points, bands at 4 k-points): 7 s on 4 vCPUs (Intel Xeon).", "Our DFT code, r²SCAN DFPT Γ-point phonons, permittivity and Born charges with their ground state (13 atoms, 108 k-points, further k-points of its own for the field's response): 18 s on 16 vCPUs (AMD EPYC).", "pydefect, finite-size charge corrections, 37 runs: 2 to 3 s each on 4 vCPUs, summing to 89 s.", "Its runs, timed or not, include those on the perfect crystal, and the semilocal search for the defect's structures."]}}